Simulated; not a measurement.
{"formula": "La3RuPd", "space_group": "P-1", "property": "Mössbauer parameters", "of": {"nucleus": "99Ru"}, "method": {"name": "r²SCAN", "program": "dft", "known_error": "In our tests its isomer shifts missed 11 measured ones by 0.06 mm/s on average, of a range of 1.9."}, "notes": ["The parameters are for atoms at rest. Velocities are for the γ ray of 89.4 keV. The coupling is eQVzz, for the excited level's tabulated quadrupole moment Q of +231 mb (Stone, IAEA, INDC(NDS)-0833, 2021).", "The isomer shift is against Ru metal, from the density at the nucleus by a straight line that is fitted to the measured shifts of 11 sites. Four of those are complex ions, which we calculated in salts of our own choice. We haven't compared this nucleus's calculated couplings with measured ones."], "structure": {"cell": {"a": 6.549, "b": 6.516, "c": 7.657, "alpha": 78.21, "beta": 89.5, "gamma": 63.93}, "sites": [["La", "2i", 0.071, 0.1529, 0.1544], ["La", "2i", 0.262, 0.1918, 0.6657], ["La", "2i", 0.4226, 0.4888, 0.23], ["Ru", "2i", 0.3821, 0.8819, 0.9621], ["Pd", "2i", 0.1781, 0.7744, 0.5003]], "relaxed_in": "r²SCAN", "starting_structure": "a calculated one from the Alexandria database"}, "values": {"sites": {"Ru": {"isomer_shift_mm_per_s": 0.18, "quadrupole_coupling_mm_per_s": -1.46, "Vzz_1e21_V_per_m2": -18.9, "asymmetry": 0.25, "Vzz_axis": "at 86° to its shortest bond (to La)"}}}, "ground_state": {"method": "r²SCAN", "program": "dft", "energy_above_hull_meV_per_atom": 52, "magnetic_order": "none"}, "notes_on_the_results": {"notes": ["By Löwdin's projections, Ru's d orbitals hold 7.49 electrons, and dxy + dx²−y² − (dxz + dyz)/2 − dz² is +0.01, with z along the axis of Vzz. These counts move charge from anions to cations, so they compare only between sites with like neighbours, and to about 0.03 electron. A positive imbalance makes Vzz more positive, but uneven p orbitals, which aren't counted, often outweigh it."]}, "run_times": {"this_property": ["r²SCAN single point with electric field gradients, 2 runs (10 atoms): 76 s (693 k-points) and 2.3 min (1,512 k-points) on 16 vCPUs (Intel Xeon).", "r²SCAN single point (10 atoms, 336 k-points): 58 s on 16 vCPUs (Intel Xeon).", "Together these used 73 vCPU-minutes."]}}